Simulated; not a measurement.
{"title": "H* + H* → H₂(g), at the two atoms of one dimer (Si–H and Si–H) on Si(001)-2×1", "sort": "recombinative desorption", "process": "epitaxy on Si from the vapour, or its doping, pretreatment or contamination", "equation": "H* + H* → H₂(g)", "surface": "Si(001)-2×1: rows of dimers, eight to a cell. It is clean but for the reacting site. The site is the two atoms of one dimer (Si and Si), which each bear H. In the equation, * marks a group on the surface.", "series": [{"series": "recombinative desorption, as the reaction changes (crystal: Si; face: (001)-2×1; cover of the other sites: none; site: the two atoms of one dimer)", "what_changes": "the reaction", "here": "H* + H* → H₂(g), at the two atoms of one dimer (Si–H and Si–H)"}, {"series": "recombinative desorption, as the crystal changes (reaction: H* + H* → H₂(g); face: (001)-2×1; cover of the other sites: none; site: the two atoms of one dimer)", "what_changes": "the crystal", "here": "Si, at the two atoms of one dimer (Si–H and Si–H)"}, {"series": "recombinative desorption, as the crystal changes (reaction: H* + H* → H₂(g); face: (001)-2×1; cover of the other sites: none; strain: that of growth on Si; at the two atoms of one dimer (Si–H and Si–H))", "what_changes": "the crystal", "here": "Si"}, {"series": "recombinative desorption, as the face changes (reaction: H* + H* → H₂(g); crystal: Si; cover of the other sites: none)", "what_changes": "the face", "here": "(001)-2×1, at the two atoms of one dimer (Si–H and Si–H)"}, {"series": "recombinative desorption, as the cover of the other sites changes (reaction: H* + H* → H₂(g); crystal: Si; face: (001)-2×1; at the two atoms of one dimer (Si–H and Si–H))", "what_changes": "the cover of the other sites", "here": "none"}, {"series": "recombinative desorption, as the site changes (reaction: H* + H* → H₂(g); crystal: Si; face: (001)-2×1; cover of the other sites: none)", "what_changes": "the site", "here": "at the two atoms of one dimer (Si–H and Si–H)"}, {"series": "recombinative desorption, as the site's atoms change (reaction: H* + H* → H₂(g); crystal: Si; face: (001)-2×1; cover of the other sites: none; site: the two atoms of one dimer)", "what_changes": "the site's atoms", "here": "at the two atoms of one dimer (Si–H and Si–H)"}, {"series": "recombinative desorption, as the strain changes (reaction: H* + H* → H₂(g); crystal: Si; face: (001)-2×1; cover of the other sites: none; at the two atoms of one dimer (Si–H and Si–H))", "what_changes": "the strain", "here": "none"}, {"series": "recombinative desorption, as the top layers change (reaction: H* + H* → H₂(g); crystal: Si; face: (001)-2×1; cover of the other sites: none; site: the two atoms of one dimer)", "what_changes": "the top layers", "here": "the crystal's own, at the two atoms of one dimer (Si–H and Si–H)"}, {"series": "recombinative desorption, as a guest atom changes (reaction: H* + H* → H₂(g); crystal: Si; face: (001)-2×1; cover of the other sites: none; at the two atoms of one dimer (Si–H and Si–H))", "what_changes": "a guest atom", "here": "none"}], "method": {"slab": "The slab has 7 atomic layers, and was built at the bulk's r²SCAN+rVV10 lattice constants. Its lowest two layers are held, as is the underside's ending of H. The top's reconstruction and cover were chosen, and weren't tested against others. For this record DFT relaxed all but the 64 held atoms of the slab's 146 (Si₁₁₂H₃₄), in a periodic cell of 15.37 by 15.37 Å at 90° (2.36 nm²) that is 27.5 Å high.", "dft": "Plane-wave PAW DFT in our DFT code, with a cutoff of 510 eV (around which the plane waves fade out), the single k-point (0.25, 0.25), Gaussian smearing of 0.02 eV and a dipole correction. Each gas is one molecule in a box, at the same cutoff. Structures were converged on r²SCAN+rVV10's own forces, to 0.03 eV/Å unless a doubt says otherwise, by our optimiser, in which a learned potential only chooses the next point. Each energy is then a single point with a search for lower electronic states, magnetic ones included. The values in HSE06-D3(BJ), rev-vdW-DF2 and RPBE are such single points on r²SCAN+rVV10's structures, and not those methods' own minima or saddles. RPBE has no dispersion term, so can put a state that dispersion binds, as it does a large adsorbed molecule, far too high.", "search": "Paths were searched with the potential PET-MAD (PET-MAD-S 1.6, learned from r²SCAN without spin), with D3(BJ) added. From 3 choices of reacting atoms it relaxed 96 poses with the bonds half made, tried to climb from 9 of them to saddles, and drove the bonds from 10 other starts, and found 19 paths, repeats included. 3 of the lowest paths were then tried in DFT. The record gives one that runs downhill from the gas if there is one, and otherwise the lowest, preferring those without side reactions. Each saddle has a negative curvature in DFT, and was followed down on both sides. A lower path, or another reaction altogether, may exist.", "zero_point_terms": "They are harmonic, from the vibrations of 8 atoms at and around the reacting bonds, with all the others held. Each is for r²SCAN+rVV10's own states, and needn't suit a method whose value is between others."}, "known_errors": ["This sort of step missed our check against measurements. Against 6 measured barriers to the desorption of H₂ from Si, Ge and diamond, and of HCl and HBr from Ge, with zero-point terms added and the lowest of our mechanisms for each, r²SCAN+rVV10 was off by 0.33 eV on average (15% of their mean size), and too high in 4. On the same structures the error was 0.34 eV (15%) in HSE06-D3(BJ), 0.43 eV (19%) in rev-vdW-DF2, 0.49 eV (21%) in RPBE. Of 8 differences over 0.3 eV between those cases, r²SCAN+rVV10 had the right sign in 8, and was off by 0.63 eV (39%) on average. Most of the references rest on desorption peaks with an assumed prefactor, and are uncertain by about 15%. The largest misses, on diamond, are each for one mechanism. ", "In 94 random steps of this kind, a second search with two to four times the tries found a path more than 0.1 eV lower, or one with no barrier, in 6, where barriers averaged 1.0 eV. Six slower ones hadn't ended, and neither search can find a mechanism that wasn't among its routes.", "On our structures, mostly of non-metals, VASP's single points repeated 133 of r²SCAN+rVV10's barriers to 0.008 eV on average (1% of their mean size), and 159 reaction energies to 0.012 eV (1%). A finer k-mesh moved such values by under 0.01 eV on average (under 1%), and by 0.17 eV at most.", "Energies are electronic ones, extrapolated to no smearing, with no zero-point, thermal or entropy terms and no spin–orbit coupling. They hold for this slab and coverage, and the slab's size wasn't varied for this case."], "reacting_bonds": {"site_and_mechanism": "the two groups join and leave", "bonds_to_form": ["H145–H146"], "bonds_to_break": ["Si11–H145", "Si12–H146"]}, "outcome": "One saddle was found on the path.", "values": [{"quantity": "barrier", "definition": "The energy of the saddle less that of the surface before the step.", "eV": {"r²SCAN+rVV10": 2.47, "HSE06-D3(BJ)": 2.43, "rev-vdW-DF2": 2.32, "RPBE": 2.33}, "agreement": "The slab's 3 methods with dispersion span 0.15 eV, or 6% of r²SCAN+rVV10's value.", "zero_point_term_to_add_eV": {"r²SCAN+rVV10": -0.1}}, {"quantity": "reverse barrier", "definition": "The energy of the saddle less that of the path's end.", "eV": {"r²SCAN+rVV10": 0.44, "HSE06-D3(BJ)": 0.49, "rev-vdW-DF2": 0.56, "RPBE": 0.63}, "agreement": "The slab's 3 methods with dispersion span 0.12 eV, or 27% of r²SCAN+rVV10's value.", "zero_point_term_to_add_eV": {"r²SCAN+rVV10": 0.01}}, {"quantity": "reaction energy", "definition": "The energy of the products apart less that of the surface before the step. It's negative where the step releases energy. The surface after is the lowest of 3 relaxed forms.", "eV": {"r²SCAN+rVV10": 2.1, "HSE06-D3(BJ)": 2.04, "rev-vdW-DF2": 1.82, "RPBE": 1.68}, "agreement": "The slab's 3 methods with dispersion agree on the sign, and span 0.28 eV, or 13% of r²SCAN+rVV10's value. RPBE, without dispersion, has the same sign as r²SCAN+rVV10.", "zero_point_term_to_add_eV": {"r²SCAN+rVV10": -0.16}}, {"quantity": "reaction energy before anything leaves", "definition": "The energy of the path's end less that of the surface before the step.", "eV": {"r²SCAN+rVV10": 2.04, "HSE06-D3(BJ)": 1.94, "rev-vdW-DF2": 1.76, "RPBE": 1.7}, "agreement": "The slab's 3 methods with dispersion agree on the sign, and span 0.28 eV, or 14% of r²SCAN+rVV10's value. RPBE, without dispersion, has the same sign as r²SCAN+rVV10.", "zero_point_term_to_add_eV": {"r²SCAN+rVV10": -0.11}}, {"quantity": "desorption energy of what leaves", "definition": "The energy of the products apart less that of the path's end. It includes the surface's relaxation afterwards, and no barrier to it was searched for.", "eV": {"r²SCAN+rVV10": 0.06, "HSE06-D3(BJ)": 0.1, "rev-vdW-DF2": 0.07, "RPBE": -0.03}, "agreement": "The slab's 3 methods with dispersion agree on the sign, and span 0.04 eV.", "zero_point_term_to_add_eV": {"r²SCAN+rVV10": -0.05}}], "rate_constants": {"about": "log₁₀ of rates in s⁻¹ over one saddle at one site, by harmonic transition-state theory. Each takes its method's energies, and r²SCAN+rVV10's quantum vibrations of the atoms that the zero-point terms cover, with those under 50 cm⁻¹ raised to that. The spread is that of the methods with dispersion. It isn't the whole error, since tunnelling, other paths, anharmonic motion and the other atoms' entropy are left out. None is given where a barrier is too low for the theory, or from a molecule that the method binds by under 3kT. They haven't been checked against measurements, and aren't rates of growth or etching.", "tables": [{"of": "From the surface before the step over the saddle.", "rates": [{"celsius": 400, "log10_per_second": {"r²SCAN+rVV10": -4.5, "HSE06-D3(BJ)": -4.2, "rev-vdW-DF2": -3.4, "RPBE": -3.4}, "spread_in_decades": 1.1}, {"celsius": 600, "log10_per_second": {"r²SCAN+rVV10": -0.4, "HSE06-D3(BJ)": -0.2, "rev-vdW-DF2": 0.5, "RPBE": 0.5}, "spread_in_decades": 0.9}, {"celsius": 800, "log10_per_second": {"r²SCAN+rVV10": 2.2, "HSE06-D3(BJ)": 2.4, "rev-vdW-DF2": 2.9, "RPBE": 2.9}, "spread_in_decades": 0.7}, {"celsius": 1000, "log10_per_second": {"r²SCAN+rVV10": 4.0, "HSE06-D3(BJ)": 4.2, "rev-vdW-DF2": 4.6, "RPBE": 4.6}, "spread_in_decades": 0.6}]}]}, "notes": ["HSE06-D3(BJ)'s values are less sure, since the program warned of the surface before the step, the saddle, the path's end and the surface after the step (dispersion reference change)."], "states": {"about": "All of these are r²SCAN+rVV10's, unless a key names another method. An atom's number is its place in the cell, and a bonded neighbour is any atom within about 1.3 times the sum of the covalent radii, which at a saddle can be a mere contact. Energies count from the surface before the step, with any arriving gas far away. An imaginary wavenumber is from DFT's curvature along a direction that the optimiser's model gave, so its size is a lower limit. Stiff vibrations are the harmonic ones above 1300 cm⁻¹, of the atoms around the reacting bonds alone. Bader's charges are left out where their basins were doubtful, and on a slab with covalent bonds between like atoms, where their signs can mislead. Löwdin's are on another scale, and are too positive by the electrons that their orbitals miss, as their mean shows. A slab's gap and edges are those of the whole thin slab at its k-points, surface states and underside included, so they aren't the material's own. Those points omit Γ, so they can overstate even the slab's gap, and serve only to compare states. Where a molecule has no bound empty level, its LUMO is a state of its box. The dipole is the whole cell's, and is positive where its positive end is on top.", "in_order": [{"state": "the surface before the step", "is": "a minimum", "energy_eV": 0.0, "lengths_Å": {"H145–H146": 3.48, "Si11–H145": 1.49, "Si12–H146": 1.49}, "stiff_vibrations_per_cm": [2162, 2172], "bonded_neighbours_Å": {"Si11": "H145 1.49, Si27 2.36, Si23 2.36, Si12 2.40", "Si12": "H146 1.49, Si28 2.36, Si24 2.36, Si11 2.40", "H145": "Si11 1.49", "H146": "Si12 1.49"}, "loewdin_charges_e": {"Si11": 0.15, "Si12": 0.18, "H145": -0.04, "H146": -0.04, "mean of all atoms": 0.04}, "gap_eV": {"r²SCAN+rVV10": 0.64, "HSE06-D3(BJ)": 1.02}, "band_edges_from_the_vacuum_eV": {"r²SCAN+rVV10": {"highest_filled": -5.32, "lowest_empty": -4.67}, "HSE06-D3(BJ)": {"highest_filled": -5.49, "lowest_empty": -4.46}}, "dipole_e_Å": -0.26}, {"state": "the path's start", "is": "a minimum", "energy_eV": 0.0, "lengths_Å": {"H145–H146": 3.51, "Si11–H145": 1.49, "Si12–H146": 1.49}}, {"state": "the saddle", "is": "a saddle", "energy_eV": 2.47, "lengths_Å": {"H145–H146": 0.98, "Si11–H145": 1.67, "Si12–H146": 2.04}, "angles_deg": {"Si11–H145–H146": 77, "Si12–H146–H145": 150}, "imaginary_wavenumber_per_cm": 883, "stiff_vibrations_per_cm": [1417, 1823], "bonded_neighbours_Å": {"Si11": "H145 1.67, H146 1.73, Si23 2.35, Si27 2.35, Si12 2.44", "Si12": "Si24 2.38, Si28 2.38, Si11 2.44", "H145": "H146 0.98, Si11 1.67", "H146": "H145 0.98, Si11 1.73"}, "loewdin_charges_e": {"Si11": 0.24, "Si12": -0.17, "H145": 0.05, "H146": 0.15, "mean of all atoms": 0.04}, "gap_eV": {"r²SCAN+rVV10": 0.63, "HSE06-D3(BJ)": 1.01}, "dipole_e_Å": -0.23}, {"state": "the path's end", "is": "a minimum", "energy_eV": 2.04, "lengths_Å": {"H145–H146": 0.75, "Si11–H145": 2.96, "Si12–H146": 3.76}, "stiff_vibrations_per_cm": [4351], "bonded_neighbours_Å": {"Si11": "Si27 2.33, Si23 2.33, Si12 2.35", "Si12": "Si11 2.35, Si28 2.39, Si24 2.39", "H145": "H146 0.75", "H146": "H145 0.75"}, "loewdin_charges_e": {"Si11": 0.25, "Si12": -0.14, "H145": 0.04, "H146": 0.05, "mean of all atoms": 0.04}, "gap_eV": {"r²SCAN+rVV10": 0.59, "HSE06-D3(BJ)": 0.97}, "dipole_e_Å": -0.29}, {"state": "the surface after the step", "is": "a minimum", "bonded_neighbours_Å": {"Si11": "Si27 2.33, Si23 2.33, Si12 2.34", "Si12": "Si11 2.34, Si24 2.39, Si28 2.39"}, "loewdin_charges_e": {"Si11": 0.24, "Si12": -0.12, "mean of all atoms": 0.04}, "gap_eV": {"r²SCAN+rVV10": 0.58, "HSE06-D3(BJ)": 0.96}, "band_edges_from_the_vacuum_eV": {"r²SCAN+rVV10": {"highest_filled": -5.35, "lowest_empty": -4.76}, "HSE06-D3(BJ)": {"highest_filled": -5.51, "lowest_empty": -4.55}}, "dipole_e_Å": -0.33}, {"state": "the leaving gas", "is": "a molecule of H₂", "lengths_Å": {"H145–H146": 0.74}, "stiff_vibrations_per_cm": [4428], "bonded_neighbours_Å": {"H145": "H146 0.74", "H146": "H145 0.74"}, "loewdin_charges_e": {"H145": 0.04, "H146": 0.04, "mean of all atoms": 0.04}, "homo_lumo_gap_eV": {"r²SCAN+rVV10": 10.91, "HSE06-D3(BJ)": 11.49}}]}, "structures": {"about": "Positions in Å of the reacting groups and the atoms that hold them, with the vacuum along +z. The slab is periodic in its plane, so two bonded atoms may be printed a cell apart. The minima and saddles are r²SCAN+rVV10's.", "the path's start": "Si11 8.34 7.69 14.98; Si12 10.75 7.69 15.01; Si23 7.81 5.71 13.80; Si24 11.42 5.80 13.75; Si27 7.81 9.66 13.80; Si28 11.42 9.57 13.75; H145 7.83 7.69 16.38; H146 11.34 7.69 16.37", "the saddle": "Si11 8.51 7.69 14.66; Si12 10.89 7.69 15.22; Si23 7.81 5.63 13.77; Si24 11.41 5.85 13.79; Si27 7.81 9.75 13.77; Si28 11.41 9.53 13.79; H145 8.16 7.69 16.29; H146 9.14 7.69 16.27", "the path's end": "Si11 8.68 7.69 14.54; Si12 10.91 7.69 15.28; Si23 7.80 5.66 13.80; Si24 11.42 5.88 13.81; Si27 7.79 9.71 13.80; Si28 11.42 9.50 13.81; H145 7.03 7.71 17.01; H146 7.72 7.71 17.28"}, "run_times": ["relaxations with the learned potential PET-MAD and D3(BJ) (146 atoms): 57 s on 8 vCPUs (AMD EPYC).", "r²SCAN+rVV10 relaxation in our DFT code, with the learned potential PET-MAD choosing the steps, 6 runs (144 to 146 atoms): 48 to 135 s each on 16 vCPUs (AMD EPYC, Intel Xeon).", "r²SCAN+rVV10 single point in our DFT code, with a search for lower electronic states, 10 runs (144 to 146 atoms): 117 to 228 s each on 16 vCPUs (AMD EPYC).", "search for the step's paths with the learned potential PET-MAD and D3(BJ) (146 atoms): 2,739 s on 16 vCPUs (AMD EPYC).", "r²SCAN+rVV10 search for saddles and their ends in our DFT code, with the learned potential PET-MAD choosing the steps (146 atoms): 1,564 s on 16 vCPUs (AMD EPYC).", "r²SCAN+rVV10 relaxation of a molecule in our DFT code, with the learned potential PET-MAD choosing the steps (2 atoms): 13 s on 8 vCPUs (AMD EPYC).", "r²SCAN+rVV10 single point of a molecule in our DFT code, with a search for lower electronic states (2 atoms): 18 s on 8 vCPUs (AMD EPYC).", "rev-vdW-DF2 single point of a molecule in our DFT code, with a search for lower electronic states (2 atoms): 12 s on 8 vCPUs (AMD EPYC).", "RPBE single point of a molecule in our DFT code, with a search for lower electronic states (2 atoms): 6 s on 8 vCPUs (AMD EPYC).", "HSE06-D3(BJ) single point of a molecule in our DFT code, with a search for lower electronic states (2 atoms): 9 s on 8 vCPUs (AMD EPYC).", "rev-vdW-DF2 single point in our DFT code, with a search for lower electronic states (146 atoms): 62 s on 16 vCPUs (AMD EPYC).", "RPBE single point in our DFT code, with a search for lower electronic states (146 atoms): 46 s on 16 vCPUs (AMD EPYC).", "HSE06-D3(BJ) single point in our DFT code, with a search for lower electronic states (146 atoms): 21 s on one H200.", "rev-vdW-DF2 single points on 3 structures in our DFT code, with a search for lower electronic states (146 atoms): 168 s on 16 vCPUs (AMD EPYC).", "RPBE single points on 3 structures in our DFT code, with a search for lower electronic states (146 atoms): 138 s on 16 vCPUs (AMD EPYC).", "HSE06-D3(BJ) single points on 3 structures in our DFT code, with a search for lower electronic states (146 atoms): 58 s on one H200.", "r²SCAN+rVV10 force constants by finite differences in our DFT code, 4 runs (144 to 146 atoms): 335 to 518 s each on 16 vCPUs (AMD EPYC).", "r²SCAN+rVV10 force constants by finite differences in our DFT code (2 atoms): 24 s on 8 vCPUs (AMD EPYC)."]}